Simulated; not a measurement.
{"formula": "CsAgSnBr6", "space_group": "P312", "property": "orbital make-up of the electronic states", "method": {"name": "r²SCAN+rVV10, with Löwdin's projections of the states", "program": "our DFT code", "known_error": "In our tests on 61 crystals, our DFT code and VASP agreed within 0.05 eV on a centre and 1 point on a share nine times in ten, but another choice of orbitals often changes a share by 10 to 60% of itself, and typically moves a centre by 0.1 eV, or by 0.3 for an early metal's d and 0.7 for a metal's p."}, "notes": ["Our DFT code projects the states on free atoms' orbitals, made orthogonal by Löwdin's method, and our own script averages over energy, so counts and shares are approximate.", "A shell's centre is the mean energy of the middle 80% of its filled states, over all its element's atoms, and its marks are the means around their 10% and 90% points. Its count includes its share of the bonds, so a formally empty shell has one too.", "Energies are from the valence-band top, and states are counted down to −12 eV, or −17 for Cs 5p, Sn 5s, Sn 5p and Br 4p. A shell may have gaps between its marks, so its centre is a mean and needn't be a level. Weight in a distant band can pull a mark far out, and the centre too.", "The shares of the highest filled and the lowest empty state are means over any states that are degenerate with them. Those within 0.3 eV can differ, since a flatter band nearby can outweigh that state.", "The rest of the states lies in shells that aren't named, such as most elements' outer s, or in no orbital, as between the atoms. Most metals' empty p shells aren't projected on, so their neighbours' counts and shares take in part of that weight.", "The empty d shell of Cs isn't projected on, so the other atoms' shares take in part of that weight.", "These states are calculated without spin–orbit coupling, which would split Br 4p, Cs 5p and Sn 5p.", "The remaining notes are on the crystal's structure and ground state.", "r²SCAN+rVV10 puts Cu's and Ag's filled d levels too high, so such a compound's gap is typically 1 to 2 eV too narrow, and can close."], "structure": {"cell": {"a": 7.066, "c": 8.021}, "sites": [["Cs", "1a", 0, 0, 0], ["Ag", "1d", "1/3", "2/3", 0.5], ["Sn", "1f", "2/3", "1/3", 0.5], ["Br", "6l", 0.3722, 0.0236, 0.6905]], "relaxed_in": "r²SCAN+rVV10", "starting_structure": "a calculated one from the Alexandria database"}, "values": {"filled_shells": {"Cs 5p": {"electrons_per_atom": 6.0, "centre_eV": -7.53, "lower_mark_eV": -7.7, "upper_mark_eV": -7.3}, "Ag 4d": {"electrons_per_atom": 9.9, "centre_eV": -1.86, "lower_mark_eV": -3.1, "upper_mark_eV": -0.2}, "Sn 5s": {"electrons_per_atom": 1.2, "centre_eV": -8.12, "lower_mark_eV": -15.1, "upper_mark_eV": -7.0}, "Sn 5p": {"electrons_per_atom": 1.9, "centre_eV": null, "lower_mark_eV": null, "upper_mark_eV": -3.5}, "Br 4p": {"electrons_per_atom": 5.4, "centre_eV": -2.14, "lower_mark_eV": -4.1, "upper_mark_eV": -0.8}}, "shares_within_0.3_eV_of_the_valence_band_top_percent": {"Br 4p": 59, "Ag 4d": 39, "the rest": 1}, "shares_within_0.3_eV_of_the_conduction_band_bottom_percent": {"Br 4p": 55, "Sn 5s": 37, "Ag 4d": 1, "the rest": 6}, "shares_of_the_highest_filled_state_percent": {"Br 4p": 60, "Ag 4d": 38, "the rest": 1}, "shares_of_the_lowest_empty_state_percent": {"Br 4p": 48, "Sn 5s": 34, "Ag 4d": 1, "the rest": 17}}, "ground_state": {"method": "r²SCAN+rVV10", "program": "our DFT code", "energy_above_hull_meV_per_atom": 84, "magnetic_order": "none"}, "notes_on_the_results": {"notes": ["Part of Sn 5p lies far down, among the s bands, which pull its lower mark down to −14.6 eV, and can pull its centre too, which comes out at −6.62 eV, so neither is given as a value.", "The highest energy at which Cs 5p holds most of the states is −7.47 eV, and the next band begins 0.20 eV above that."]}, "run_times": {"this_property": ["Our DFT code, r²SCAN+rVV10 single point with density of states (9 atoms, 48 k-points, 567-point k-mesh for the density of states): 35 s on 16 vCPUs (Intel Xeon)."]}}